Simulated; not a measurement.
{"formula": "AgHg2AlSe4", "space_group": "I-42m", "property": "point defect", "of": {"defect": "Al vacancy"}, "method": {"name": "HSE06 supercell at one k-point, with the atoms held where r²SCAN+rVV10 left them after a search in PBEsol, and corrected for its size", "program": "VASP 6.6.1, with our DFT code for the band gap and the permittivities, and pydefect 0.10.1 for the correction", "known_error": "This sort of defect wasn't checked systematically, but donors' levels deeper than 0.1 eV were 0.3 eV from measured ones on average, and anion vacancies' 0.5 eV."}, "notes": ["Charges from +3 to −3 were calculated, in a supercell of 48 atoms whose images lie 11.2 Å apart. There, at one mean-value k-point, away from Γ, VASP relaxed 39 defect structures with PBEsol, and then, with r²SCAN+rVV10, the best at each charge that the defect held. A relaxation stops, often at its first step in the second functional, once it is predicted to gain under 4 meV more in the first or 8 meV in the second, and that gain is counted. One that runs out of steps may have up to 50 meV left. The size correction (after Kumagai and Oba) uses a static permittivity taken as 13.2 to 18.9 by axis. In our DFT code's perturbation theory with r²SCAN a polar vibration is too near zero in frequency to fix the permittivity, and that vibration is taken as real and very soft. That functional gives this crystal a direct gap of only 0.46 eV, so the permittivity is a rough one, from a coarse k-mesh that avoids the points of high symmetry.", "At a charge of −1 or above, the vacancy's holes can bond the anions around it in many ways. So further starting structures brought those anions together, or moved one towards the empty site. The most promising new structures, if any, were also relaxed in r²SCAN+rVV10, and count where it finds them clearly lower. A still lower one isn't ruled out.", "The remaining notes are on the crystal's structure and ground state.", "r²SCAN+rVV10 puts Cu's and Ag's filled d levels too high, so such a compound's gap is typically 0.6 to 1.1 eV too narrow, and can close."], "caution": "Some of these results are doubtful; see the notes after them.", "structure": {"cell": {"a": 6.065, "c": 11.549}, "sites": [["Ag", "2a", 0, 0, 0], ["Hg", "4d", 0, 0.5, 0.25], ["Al", "2b", 0, 0, 0.5], ["Se", "8i", 0.233, 0.233, 0.3857]], "relaxed_in": "r²SCAN+rVV10", "starting_structure": "a calculated one from the Alexandria database"}, "values": {"host_band_gap_eV": 0.99}, "ground_state": {"method": "r²SCAN+rVV10", "program": "our DFT code", "energy_above_hull_meV_per_atom": 17, "magnetic_order": "none"}, "notes_on_the_results": {"notes": ["VASP then ran HSE06 on six of the defect's structures and on the perfect cell, with the atoms held. Those are the states that were stable in r²SCAN or might become so, and the hybrid hasn't tested any other charge. The valence-band top is the perfect cell's highest level, moved by r²SCAN's step from its k-point to the true top, and the gap of 1.0 eV is HSE06's by our DFT code. These values leave out spin–orbit coupling, which narrows the ground state's gap by 0.06 eV.", "The study in r²SCAN has these doubts. The closed shell at a charge of +1 came out unstable beside a stable open one, from whose structure it wasn't started. So a lower form or spin of it may have been missed, and its energy and levels aren't settled. That charge may be the lowest in mid-gap, so the energy there isn't settled. Whether a charge more positive than −2 is stable isn't known, since that turns on an energy that this method can't give. The hybrid ran only on its structures, so a level beside a charge of +1 isn't settled here either.", "As the Fermi level rises through the gap, the defect's charge seems to go from +3 to +2, then 0, then −3. (+3/+2) isn't settled, and came out 0.54 eV above the valence-band top and 0.45 eV below the conduction-band bottom. (+2/0) isn't settled, and came out 0.55 eV above the valence-band top and 0.44 eV below the conduction-band bottom. It takes more than one electron at once, but there the charge +1 lies 0.05 eV higher, so near that a negative U isn't shown. (0/−3) isn't settled: at a charge of −2, the search for a trapped hole found only one that has at most a quarter of its orbital on any one atom, and whose depth this method can't give. Such a carrier can still be a small polaron that one atom shares with its neighbours. By r²SCAN or r²SCAN+rVV10, with the self-interaction taken out, most that we examined had over two thirds of their orbital on seven atoms. Whatever that state's energy, the charges −1 and −3 cross 0.83 eV above the valence-band top and 0.16 eV below the conduction-band bottom. The charge of 0 may not be stable at all, since the state at a charge of −2 may lie lower.", "Counting from the valence-band top, the study from r²SCAN+rVV10's energies, in the same gap, has (+3/0) at 0.32 eV; (0/−1) at 0.61 eV; (−1/−3) unsettled at 0.89 eV. Not all of that study's levels are settled.", "At a charge of −3, its 4 nearest Se (at first 2.40 Å away) move about 0.25 Å inwards. At a charge of 0, with one unpaired electron and 53% of the atoms' spin on two Se, its 4 nearest Se (at first 2.40 Å away) move by 0.2 to 0.6 Å inwards, and two Se have formed a bond of 2.41 Å. At a charge of +2, with one unpaired electron and 75% of the atoms' spin on three Se, one Se atom nearby moves 2.5 Å, into the empty site, and then has 3 Se at 2.44 to 2.57 Å. At a charge of +3, one Se atom nearby moves 2.3 Å, into the empty site, and then has 3 Se at 2.41 Å.", "These further numbers aren't settled. By HSE06's own states, at +3, +2, +1, 0, −1 and −3, (0/−3) lies 0.06 eV below the conduction-band bottom.", "At a charge of +2 and +3 it has in effect become Se on Al's site beside a vacancy of Se. No barrier to that change was calculated, so a plain vacancy may persist, with other levels. Only the nearest neighbours are listed, so longer bonds may be left out."]}, "run_times": {"this_property": ["Our DFT code, r²SCAN single point, 2 runs (8 atoms): 12 s (75 k-points) and 18 s (200 k-points) on 4 vCPUs (AMD EPYC).", "Our DFT code, r²SCAN single point with band energies, 5 runs (8 atoms, 5×5×5 k-mesh): from 13 s (bands at 3 k-points) to 31 s (bands at 70 k-points) on 4 vCPUs (AMD EPYC), summing to 85 s.", "Our DFT code, HSE06 single point with band energies (8 atoms, 75 k-points, bands at 2 k-points): 63 s on 16 vCPUs (AMD EPYC).", "Our DFT code, HSE06 single point (8 atoms, 75 k-points): 42 s on 16 vCPUs (AMD EPYC).", "Our DFT code, r²SCAN DFPT permittivity and Born charges with their ground state (8 atoms, 75 k-points): 15 min on 4 vCPUs (AMD EPYC).", "Our DFT code, r²SCAN DFPT Γ-point phonons with their ground state (8 atoms, 75 k-points): 12 min on 16 vCPUs (AMD EPYC).", "pydefect, finite-size charge corrections, 58 runs: 2 to 3 s each on 4 vCPUs, summing to 2.2 min.", "Its runs, timed or not, include those on the perfect crystal, and the semilocal search for the defect's structures."]}}